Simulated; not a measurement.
{"formula": "Sc3Ni4Ge4", "space_group": "Immm", "property": "electric field gradients and quadrupole couplings", "method": {"name": "r²SCAN", "program": "our DFT code", "known_error": "In our tests on 74 crystals, 83 quadrupole couplings of various elements lay typically 10% from the measured ones, and within 25% four times in five, though small ones can be far off."}, "notes": ["The gradients are for atoms at rest. Vzz is the tensor's principal value of largest size. A coupling is the size of eQVzz/h, for the isotope's tabulated quadrupole moment Q (Stone, IAEA, INDC(NDS)-0833, 2021). A site's number counts its element's sites in the structure's order.", "The gradient at Ni is less sure than the known error says. In our repeats of gradients over 0.3 × 10²¹ V/m² that passed our other checks, our DFT code's and VASP's sizes differed by over a quarter at 17 of 48 sites of Ni and 12 of 44 of Ir, against 4% of all others."], "caution": "Some of these results are doubtful; see the notes after them.", "structure": {"cell": {"a": 3.89, "b": 6.574, "c": 12.84}, "sites": [["Sc", "2a", 0, 0, 0], ["Sc", "4j", 0.5, 0, 0.373], ["Ni", "8l", 0, 0.3033, 0.3219], ["Ge", "4h", 0, 0.1954, 0.5], ["Ge", "4i", 0, 0, 0.2187]], "relaxed_in": "r²SCAN", "starting_structure": "a calculated one from the Materials Project"}, "values": {"sites": {"Sc1": {"Vzz_1e21_V_per_m2": 0.79, "asymmetry": 0.67, "Vzz_axis": "along a", "isotope": "45Sc", "quadrupole_coupling_size_MHz": 4.19, "highest_NQR_line_MHz": 0.855}, "Sc2": {"Vzz_1e21_V_per_m2": -1.27, "asymmetry": 0.8, "Vzz_axis": "along c", "isotope": "45Sc", "quadrupole_coupling_size_MHz": 6.77, "highest_NQR_line_MHz": 1.35}, "Ni": {"Vzz_1e21_V_per_m2": -2.93, "asymmetry": 0.57, "isotope": "61Ni", "quadrupole_coupling_size_MHz": 11.5, "highest_NQR_line_MHz": 6.04}, "Ge1": {"Vzz_1e21_V_per_m2": 9.83, "asymmetry": 0.09, "isotope": "73Ge", "quadrupole_coupling_size_MHz": 46.6, "highest_NQR_line_MHz": 7.76}, "Ge2": {"Vzz_1e21_V_per_m2": -5.52, "asymmetry": 0.88, "isotope": "73Ge", "quadrupole_coupling_size_MHz": 26.2, "highest_NQR_line_MHz": 4.07}}}, "ground_state": {"method": "r²SCAN", "program": "our DFT code", "energy_above_hull_meV_per_atom": 0, "magnetic_order": "none"}, "notes_on_the_results": {"notes": ["At Ni, Ge1 and Ge2, a coarser mesh of k-points may change the gradient by up to a quarter, or by 0.04 × 10²¹ V/m² where it is small.", "Where the asymmetry is near 1, Vzz's sign and axis say little."]}, "run_times": {"this_property": ["Our DFT code, r²SCAN single point with electric field gradients (11 atoms, 1,280 k-points): 21 s on 16 vCPUs (AMD EPYC).", "Our DFT code, r²SCAN single point with electric field gradients (11 atoms, 540 k-points): 29 s on 4 vCPUs (AMD EPYC).", "Together these used 7.5 vCPU-minutes."]}}